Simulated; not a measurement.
{"formula": "Mg4VPd15", "space_group": "P4/mmm", "property": "magnetic moments under pressure", "method": {"name": "r²SCAN, from cells of slightly less and more volume with the shape and atoms relaxed, at 0 K", "program": "dft", "known_error": "In our tests of r²SCAN on three strongly magnetic metals, the net moment's fall with pressure was within 12% of the measured one in two of them, but three times too small in YFe₂, and in 29 crystals whose d ln m/d ln V was 1 or more, another meta-GGA found no magnetic order in half, and typically differed by a factor of two in the rest."}, "notes": ["The remaining notes are on the crystal's structure and ground state.", "r²SCAN can give a metal moments that are too large, or that the real one lacks, and can choose the wrong order."], "structure": {"cell": {"a": 3.912, "c": 19.653}, "sites": [["Mg", "2g", 0, 0, 0.1987], ["Mg", "2g", 0, 0, 0.3988], ["V", "1a", 0, 0, 0], ["Pd", "1c", 0.5, 0.5, 0], ["Pd", "2e", 0, 0.5, 0.5], ["Pd", "2h", 0.5, 0.5, 0.1972], ["Pd", "2h", 0.5, 0.5, 0.3996], ["Pd", "4i", 0, 0.5, 0.0955], ["Pd", "4i", 0, 0.5, 0.2985]], "relaxed_in": "r²SCAN", "starting_structure": "a calculated one from the Alexandria database"}, "values": {"log_moment_slope_with_log_volume": 1.85, "hydrostatic_bulk_modulus_GPa": 150}, "ground_state": {"method": "r²SCAN", "program": "dft", "energy_above_hull_meV_per_atom": 9, "magnetic_order": "antiferromagnetic"}, "notes_on_the_results": {"notes": ["With 2% less and more volume (steps of 0.02 in ln V), and the shape and atoms relaxed, in the same magnetic order, the pressure changes by +3.16 and −2.84 GPa, which is a bulk modulus of 150 GPa. Each 1% of volume changes a by 0.32% and c by 0.35%.", "The integral of the spin density's size, which is 0.11 μB per atom, changes by −3.76% when squeezed and by +3.66% when stretched, so d ln m/d ln V is 1.85."]}, "run_times": {"this_property": ["r²SCAN relaxation in a fixed cell, 7 runs (40 atoms, 243 k-points, spin-polarised): from 51 s (1 step) to 4.5 min (3 steps) on 16 vCPUs, summing to 17 min."]}}